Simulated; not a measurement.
{"fragment": "cyclo[CH(SiCl3)CHCHCHCH]", "formula": "SiC5H5Cl3", "face": "TiSi(210)", "about": "Part of a network of reactions for the thermal atomic layer deposition of TiSi on itself. The slab was cut from the crystal at rev-vdW-DF2's lattice (a = 6.520, b = 3.632, c = 4.994 Å), and is 8.2 Å thick, with its lowest 56% of atoms held and Si outermost. In rev-vdW-DF2 it had the lowest surface energy of 38 endings of 9 low-index faces that aren't polar, each in its smallest cell, at chemical potentials midway between those of the film's equilibria with its two neighbouring solids. In rev-vdW-DF2's tests of this slab with Cl, CO and an adatom, a finer k-mesh than the energies' moved an energy of adsorption by up to 0.005 eV (0.3%), a wider cell (where the site was the same) by 0.006 eV (0.4%), and more held layers by 0.03 eV (1.6%), where the percentages are of those energies' mean size.", "method": "Plane-wave PAW DFT. rev-vdW-DF2 made the structures and vibrations, from starts that learned potentials proposed, and r²SCAN+rVV10, optB88-vdW and RPBE are single points on those structures. optB88-vdW is close kin to rev-vdW-DF2, so their agreement shows little, and RPBE has no dispersion, so it binds large fragments too weakly. A star marks what is adsorbed. Each fragment is alone in its cell on a clean face, where a film that grows is crowded and rough. Energies are electronic, with no zero-point energy unless they say so. The slab is Ti32Si32, with its lowest 36 atoms held, in a cell of 0.97 nm² by 27.5 Å, with a dipole correction. Its k-mesh is 2×2 shifted for structures and 3×3 shifted for energies, which are extrapolated from a Gaussian smearing of 0.2 eV. Each energy had a search for lower electronic states. rev-vdW-DF2's also tested for a magnet, and the other methods have spin only where it found one. Free molecules and solids were relaxed in rev-vdW-DF2 too, in cells and meshes of their own, and each method has one cutoff for them and the slab. Atoms count as bonded within 1.22 times the sum of their covalent radii plus 0.1 Å, and hollows of different stacking aren't told apart. Wavenumbers are with the slab held still, so by the reduced mass the stretch of a bond to one of its atoms is too low, by up to about half where that atom is much the lighter.", "search": "The learned potential PET-MAD relaxed 112 starts, which were made by bringing the free molecule down onto the face, so a form that lies behind a barrier isn't among them. It then tried 96 changes to the lowest. Another learned potential relaxed 144 more starts. DFT relaxed 5 of the proposed structures.", "known_errors": ["Against 9 binding energies of H, O and small molecules on Ru, Rh and Ir, derived from measurements, the mean absolute error was 0.33 eV (29% of the mean size) in rev-vdW-DF2, 0.49 (43%) in r²SCAN+rVV10, 0.33 (29%) in optB88-vdW and 0.29 (25%) in RPBE. In rev-vdW-DF2, all of them were too strong. RPBE's error is mostly that of NH₃ and two alkanes, which it binds too weakly or not at all. In rev-vdW-DF2, 7 differences between them of over 0.2 eV (0.61 on average) were 25% off, and 100% had the right sign. So rev-vdW-DF2 missed our pass mark (0.2 eV and 25%, with differences under 50% off and 85% right in sign). Trends between faces are barely tested. No measured case had a halogen, a precursor or a large ligand, or was on Mo or a compound.", "A random 75 early fragments were searched again, about three times as hard and from another seed. In rev-vdW-DF2 that found a state over 0.1 eV lower (3% of a mean formation energy) in 6 of them, by at most 0.8 eV. The larger ones among them had had about 50 to 65 starts on PET-MAD, where later ones have 112."], "adsorption_energy_eV": {"reaction": "cyclo[CH(SiCl3)CHCHCHCH](g) → cyclo[CH(SiCl3)CHCHCHCH]*", "rev-vdW-DF2": -1.02, "r²SCAN+rVV10": -1.03, "optB88-vdW": -1.13, "RPBE": 0.33, "range": "1.46 eV, 166% of their mean size (0.11 eV without RPBE)", "signs": "differ, but only by RPBE's"}, "formation_energy_eV": {"reaction": "3 HCl(g) + SiH4(g) + 5 CH4(g) → cyclo[CH(SiCl3)CHCHCHCH]* + 11 H2(g)", "rev-vdW-DF2": 2.42, "r²SCAN+rVV10": 3.05, "optB88-vdW": 2.19, "RPBE": 4.84, "range": "2.65 eV, 85% of their mean size (0.86 eV without RPBE)", "signs": "agree"}, "desorption": {"about": "Whole, by detailed balance with an ideal gas, assuming that every collision sticks with no barrier, on 15 sites a nm². It may react sooner. The adsorbate's atoms vibrate harmonically on a rigid slab, with imaginary modes and those under 50 cm⁻¹ raised to that, which understates the entropy of what is loosely bound.", "°C": [200, 300, 400], "rev-vdW-DF2_zero_point_change_on_adsorbing_eV": -0.01, "free_energy_of_adsorption_at_10_Pa_eV": {"rev-vdW-DF2": [0.33, 0.6, 0.87], "r²SCAN+rVV10": [0.32, 0.59, 0.85], "optB88-vdW": [0.22, 0.49, 0.75]}, "log10_rate_constant_per_s": {"rev-vdW-DF2": [7.2, 9.0, 10.2], "r²SCAN+rVV10": [7.1, 8.9, 10.1], "optB88-vdW": [6.0, 8.0, 9.3], "range": [1.2, 1.0, 0.9]}, "unbound_at_this_structure_or_too_weakly_bound_for_a_rate_in": ["RPBE"]}, "in_rev-vdW-DF2": {"bonded": "Cl to 1 Ti", "bonds_to_the_slab_Å": {"Cl1–Ti(s)": [2.94]}, "own_bonds_Å": {"Cl1–Si2": 2.09, "Si2–Cl3": 2.05, "Si2–Cl4": 2.04, "Si2–C5": 1.87, "C5–C7": 1.5, "C7–C9": 1.38, "C9–C11": 1.45, "C5–C13": 1.49, "C11–C13": 1.36}, "bader_charge_e": -0.17, "bader_charges_e": {"Cl1": -0.76, "Si2": 2.79, "Cl3": -0.73, "Cl4": -0.72, "C5": -0.69, "C7": -0.14, "C9": -0.1, "C11": -0.02, "C13": -0.05}, "work_function_eV": {"clean": 4.59, "with_it": 4.12}, "d_band_centre_of_the_bonded_atoms_when_clean_eV": 0.99, "largest_move_of_a_slab_atom_Å": 0.13, "wavenumbers_cm-1": "20 27 45 51 57 72 79 102 140 153 177 195 213 268 345 486 523 547 578 688 704 749 802 823 864 910 943 955 1013 1019 1071 1099 1151 1264 1358 1428 1527 2699 3100 3110 3117 3135", "poses_and_their_eV_above_it_on_the_structures_mesh": [["Cl to 1 Ti", 0.0], ["Cl to 1 Ti; C to 1 Ti; C to 1 Si and 1 Ti", 0.03], ["C to 1 Ti (×3); C to 1 Si and 1 Ti", 0.03], ["no bond to the slab", 0.04]], "structure_Å": "Cl1 0.00 0.00 2.59; Si2 1.65 -0.73 3.64; Cl3 2.82 0.88 4.14; Cl4 0.94 -1.63 5.32; C5 2.62 -1.88 2.52; H6 2.82 -1.18 1.68; C7 1.86 -3.13 2.16; H8 0.80 -3.14 1.91; C9 2.60 -4.22 2.56; H10 2.26 -5.25 2.55; C11 3.86 -3.76 3.13; H12 4.66 -4.41 3.47; C13 3.89 -2.40 3.12; H14 4.71 -1.76 3.43; Ti(s) 0.16 0.18 -0.34"}, "run_times": ["a search for a fragment's poses with the learned potential PET-MAD (78 atoms): 1,155 s on 16 vCPUs (Intel Xeon).", "relaxations with a learned potential, and not DFT (78 atoms): 28 s on one shared H100.", "rev-vdW-DF2 relaxation of a slab, 6 runs (64 to 78 atoms): 52 to 475 s each on 16 vCPUs (AMD EPYC, Intel Xeon).", "rev-vdW-DF2 single point on a slab, with a search for lower electronic states, 4 runs (64 to 78 atoms): 33 to 580 s each on 16 vCPUs (AMD EPYC, Intel Xeon).", "r²SCAN+rVV10 single point on a slab, with a search for lower electronic states, 2 runs (64 to 78 atoms): 89 to 127 s each on 16 vCPUs (AMD EPYC).", "optB88-vdW single point on a slab, with a search for lower electronic states, 2 runs (64 to 78 atoms): 43 to 109 s each on 16 vCPUs (Intel Xeon).", "RPBE single point on a slab, with a search for lower electronic states, 2 runs (64 to 78 atoms): 33 to 67 s each on 16 vCPUs (AMD EPYC, Intel Xeon).", "rev-vdW-DF2 force constants of an adsorbate by finite differences in the DFT code, 3 runs (78 atoms): 427 to 1,215 s each on 16 vCPUs (Intel Xeon)."]}